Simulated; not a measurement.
{"formula": "Ca3Ru", "space_group": "Pnma", "property": "Mössbauer parameters", "of": {"nucleus": "99Ru"}, "method": {"name": "r²SCAN", "program": "dft", "known_error": "In our tests its isomer shifts missed 11 measured ones by 0.06 mm/s on average, of a range of 1.9."}, "notes": ["The parameters are for atoms at rest. Velocities are for the γ ray of 89.4 keV. The coupling is eQVzz, for the excited level's tabulated quadrupole moment Q of +231 mb (Stone, IAEA, INDC(NDS)-0833, 2021).", "The isomer shift is against Ru metal, from the density at the nucleus by a straight line that is fitted to the measured shifts of 11 sites. Four of those are complex ions, which we calculated in salts of our own choice. We haven't compared this nucleus's calculated couplings with measured ones."], "values": {"sites": {"Ru": {"isomer_shift_mm_per_s": -0.02, "quadrupole_coupling_mm_per_s": -0.11, "Vzz_1e21_V_per_m2": -1.45, "asymmetry": 0.49, "Vzz_axis": "at 40° to its shortest bond (to Ca)"}}}, "structure": {"cell": {"a": 7.899, "b": 9.311, "c": 6.239}, "sites": [["Ca", "4c", 0.0393, 0.25, 0.1291], ["Ca", "8d", 0.1662, 0.0671, 0.649], ["Ru", "4c", 0.3709, 0.25, 0.9492]], "relaxed_in": "r²SCAN", "starting_structure": "a calculated one from the Alexandria database"}, "ground_state": {"method": "r²SCAN", "program": "dft", "energy_above_hull_meV_per_atom": 112, "magnetic_order": "none"}, "notes_on_the_results": {"notes": ["By Löwdin's projections, Ru's d orbitals hold 7.87 electrons, and dxy + dx²−y² − (dxz + dyz)/2 − dz² is +0.03, with z along the axis of Vzz. These counts move charge from anions to cations, so they compare only between sites with like neighbours, and to about 0.03 electron. A positive imbalance makes Vzz more positive, but uneven p orbitals, which aren't counted, often outweigh it."]}, "run_times": {"this_property": ["r²SCAN single point with electric field gradients, 2 runs (16 atoms): 14 s (200 k-points) and 20 s (420 k-points) on 16 vCPUs (Intel Xeon).", "r²SCAN single point (16 atoms, 200 k-points): 16 s on 16 vCPUs (Intel Xeon).", "Together these used 13 vCPU-minutes."]}}